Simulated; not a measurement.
{"formula": "GdYO2(OH)2", "space_group": "Pm", "property": "electric field gradients and quadrupole couplings", "method": {"name": "r²SCAN", "program": "dft", "known_error": "In our tests on 74 crystals, none a known magnet or with a U, 83 quadrupole couplings lay typically 10% from the measured ones, but small ones can be far off, and in four salts with nearly degenerate d orbitals Fe's Mössbauer splittings were mostly 1.6 to 3 times too large."}, "notes": ["The gradients are for atoms at rest. Vzz is the tensor's principal value of largest size. A coupling is the size of eQVzz/h, for the isotope's tabulated quadrupole moment Q (Stone, IAEA, INDC(NDS)-0833, 2021). A site's number counts its element's sites in the structure's order.", "Spin–orbit coupling is left out, which can move the gradients at and beside Gd. In our tests it moved some heavy elements' by next to nothing, and Bi's in Bi₂Se₃ by over half.", "The gradient at Gd is less sure than the known error says: in our tests on three metals, Gd's was 0.4 to 1.6 times the measured one.", "The gradients are those of the magnetic state, whose order, uneven filling of the orbitals or slight distortion can give a site a gradient or an asymmetry that the structure's symmetry forbids. Where it makes a site's atoms differ, the largest is given. An NQR line leaves out the hyperfine field of that order, which would split it.", "Our tests had no ²H. Where water or a CH₃, NH₃ or NH₄ group turns, a measured coupling is an average, and can be far smaller.", "The remaining notes are on the crystal's structure and ground state.", "The gap in r²SCAN is typically 20 to 30% too narrow, by our tests.", "r²SCAN can choose the wrong magnetic order, or give one to a crystal that really has none."], "values": {"sites": {"Gd": {"Vzz_1e21_V_per_m2": -3.41, "asymmetry": 0.59, "isotope": "155Gd", "quadrupole_coupling_size_MHz": 105, "highest_NQR_line_MHz": 55.2}, "Y": {"Vzz_1e21_V_per_m2": -2.09, "asymmetry": 0.63}, "O1": {"Vzz_1e21_V_per_m2": 12.4, "asymmetry": 0.1, "Vzz_axis": "towards a neighbouring H", "isotope": "17O", "quadrupole_coupling_size_MHz": 7.7, "highest_NQR_line_MHz": 2.31}, "O2": {"Vzz_1e21_V_per_m2": -0.78, "asymmetry": 0.1, "Vzz_axis": "at 69° to its shortest bond (to Y)", "isotope": "17O", "quadrupole_coupling_size_MHz": 0.481, "highest_NQR_line_MHz": 0.144}, "O3": {"Vzz_1e21_V_per_m2": 0.47, "asymmetry": 0.28, "Vzz_axis": "at 72° to its shortest bond (to Y)", "isotope": "17O", "quadrupole_coupling_size_MHz": 0.291, "highest_NQR_line_MHz": 0.086}, "O4": {"Vzz_1e21_V_per_m2": 12.5, "asymmetry": 0.04, "Vzz_axis": "along a (towards a neighbouring H)", "isotope": "17O", "quadrupole_coupling_size_MHz": 7.73, "highest_NQR_line_MHz": 2.32}, "H1": {"Vzz_1e21_V_per_m2": 4.52, "asymmetry": 0.0, "isotope": "2H", "quadrupole_coupling_size_MHz": 0.312, "highest_NQR_line_MHz": 0.235}, "H2": {"Vzz_1e21_V_per_m2": 4.53, "asymmetry": 0.0, "isotope": "2H", "quadrupole_coupling_size_MHz": 0.313, "highest_NQR_line_MHz": 0.235}}}, "structure": {"cell": {"a": 4.323, "b": 3.674, "c": 6.025, "beta": 108.84}, "sites": [["Gd", "1a", 0, 0, 0], ["Y", "1b", 0.3354, 0.5, 0.621], ["O", "1a", 0.4221, 0, 0.3767], ["O", "1a", 0.4301, 0, 0.8554], ["O", "1b", 0.8997, 0.5, 0.7577], ["O", "1b", 0.9186, 0.5, 0.2537], ["H", "1a", 0.6519, 0, 0.3964], ["H", "1b", 0.6922, 0.5, 0.2444]], "relaxed_in": "r²SCAN", "starting_structure": "a calculated one from the Open Quantum Materials Database"}, "ground_state": {"method": "r²SCAN", "program": "dft", "energy_above_hull_meV_per_atom": 1, "magnetic_order": "antiferromagnetic"}, "notes_on_the_results": {"notes": ["By Löwdin's projections, O1's p orbital along the axis of Vzz holds 1.48 electrons, and the two across it 1.79 each on average; O2's p orbital along the axis of Vzz holds 1.67 electrons, and the two across it 1.67 each on average; O4's p orbital along the axis of Vzz holds 1.48 electrons, and the two across it 1.79 each on average. These counts move charge from anions to cations, so they compare only between sites with like neighbours, and to about 0.03 electron. In our tests such counts followed large changes of a gradient, but not always those of about 10%."]}, "run_times": {"this_property": ["r²SCAN single point with electric field gradients (16 atoms, 210 k-points, spin-polarised): 55 s on 16 vCPUs (Intel Xeon).", "r²SCAN single point (16 atoms, 210 k-points, spin-polarised): 63 s on 16 vCPUs (Intel Xeon).", "Together these used 31 vCPU-minutes."]}}